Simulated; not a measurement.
{"series": "A free film of polar orthorhombic (Pca2₁) Hf0.5Zr0.5O2 with (001) faces, 6 layers of cations thick, in a 1×2 cell, at its crystal's own lattice", "what_changes": "what cancels the polarisation's bound charge", "about": "These values are gathered from the members' own records, and the series may have further members that aren't given here. A pair of members is compared in the methods that have both. The methods disagree on it if two put it in opposite orders, each by more than any stated margin, and it's otherwise too close to tell if one is within that margin. Signs are counted likewise. A percentage is null where the mean size is within the margin. Agreement between methods doesn't show that they're right.", "quantities": [{"quantity": "the film's energy over the compound's usual crystal, against free HF and H2O at 0 K, in meV per cation", "methods_and_checks": ["Single points, in VASP unless another code is named, on r²SCAN+rVV10 structures that the learned potential PET-MAD searched, at 0 K with static nuclei. One-shot HSE06 is HSE06's energy and levels on r²SCAN+rVV10's orbitals, without self-consistency. It hasn't been checked against measurements. A search with twice the effort, from another seed, found a lower form, by over 0.02 J/m², in 3 of 34 films with an ending or moved ions that keep their phase. The largest gain was 0.09 J/m², or 8% of their mean surface energy. The records give the forms so found, but a film with no such start may have missed as much."], "members": [{"member": "1 × (F⁻ added on the polarisation's positive face and O replaced by F on its negative one)", "note": "Its faces have over 11 μC/cm² of uncancelled charge.", "r²SCAN+rVV10": 500.6, "r²SCAN": 446.2, "PBEsol": 427.1, "LDA": 476.2, "one-shot HSE06": 425.0, "HSE06": 424.0}, {"member": "3 × (F⁻ added on the polarisation's positive face and O replaced by F on its negative one)", "note": "A film that we count as having left this phase is 0.02 J/m² lower in r²SCAN+rVV10. Its faces have over 11 μC/cm² of uncancelled charge. It seems to have split into two opposed polar domains, so no shift is given.", "r²SCAN+rVV10": 223.9, "r²SCAN": 180.1, "PBEsol": 187.8, "LDA": 208.7, "one-shot HSE06": 182.5, "HSE06": 182.1}], "agreement": {"margin": 3.0, "all methods": {"on_each_member's_sign": {"agree": 2, "disagree": 0}, "on_each_pair's_order": {"agree": 1, "disagree": 0}}, "r²SCAN against r²SCAN+rVV10": {"on_each_member's_sign": {"agree": 2, "disagree": 0}, "on_each_pair's_order": {"agree": 1, "disagree": 0}, "mean_difference": -49.1, "mean_absolute_difference_as_percent_of_the_mean_size": 13.6, "mean_absolute_difference_in_changes_between_members_as_percent_of_their_mean_size": 3.8}, "PBEsol against r²SCAN+rVV10": {"on_each_member's_sign": {"agree": 2, "disagree": 0}, "on_each_pair's_order": {"agree": 1, "disagree": 0}, "mean_difference": -54.8, "mean_absolute_difference_as_percent_of_the_mean_size": 15.1, "mean_absolute_difference_in_changes_between_members_as_percent_of_their_mean_size": 13.5}, "LDA against r²SCAN+rVV10": {"on_each_member's_sign": {"agree": 2, "disagree": 0}, "on_each_pair's_order": {"agree": 1, "disagree": 0}, "mean_difference": -19.8, "mean_absolute_difference_as_percent_of_the_mean_size": 5.5, "mean_absolute_difference_in_changes_between_members_as_percent_of_their_mean_size": 3.3}, "one-shot HSE06 against r²SCAN+rVV10": {"on_each_member's_sign": {"agree": 2, "disagree": 0}, "on_each_pair's_order": {"agree": 1, "disagree": 0}, "mean_difference": -58.5, "mean_absolute_difference_as_percent_of_the_mean_size": 16.1, "mean_absolute_difference_in_changes_between_members_as_percent_of_their_mean_size": 12.4}, "HSE06 against r²SCAN+rVV10": {"on_each_member's_sign": {"agree": 2, "disagree": 0}, "on_each_pair's_order": {"agree": 1, "disagree": 0}, "mean_difference": -59.2, "mean_absolute_difference_as_percent_of_the_mean_size": 16.3, "mean_absolute_difference_in_changes_between_members_as_percent_of_their_mean_size": 12.6}}}, {"quantity": "the film's gap, in eV", "methods_and_checks": [{"for": ["1 × (F⁻ added on the polarisation's positive face and O replaced by F on its negative one)", "1 × (O²⁻ added on the polarisation's positive face and O²⁻ taken off on its negative one)", "3 × (F⁻ added on the polarisation's positive face and O replaced by F on its negative one)"], "about": "Single points, in VASP unless another code is named, on r²SCAN+rVV10 structures that the learned potential PET-MAD searched, at 0 K with static nuclei. One-shot HSE06 is HSE06's energy and levels on r²SCAN+rVV10's orbitals, without self-consistency. The crystals' ionisation energies in HSE06, one-shot or self-consistent, against 9 from photoemission on oxides and GaN: 7% off on average (our mark is 10%), and 3 are too large in size; the changes between them are 71% off (mark 50%), and 24 of 27 go the right way. This missed our marks. A search with twice the effort, from another seed, found a lower form, by over 0.02 J/m², in 3 of 34 films with an ending or moved ions that keep their phase. The largest gain was 0.09 J/m², or 8% of their mean surface energy. The records give the forms so found, but a film with no such start may have missed as much. One-shot gaps are wider than self-consistent ones by 10% in TiO2, 32% in CeO2, and within 5% of them in our other compounds that had both."}, {"for": ["1 × (OH⁻ added on the polarisation's positive face and H⁺ added on its negative one)", "2 × (OH⁻ added on the polarisation's positive face and H⁺ added on its negative one)", "3 × (OH⁻ added on the polarisation's positive face and H⁺ added on its negative one)"], "about": "Single points, in VASP unless another code is named, on r²SCAN+rVV10 structures that the learned potential PET-MAD searched, at 0 K with static nuclei. One-shot HSE06 is HSE06's energy and levels on r²SCAN+rVV10's orbitals, without self-consistency. The crystals' ionisation energies in HSE06, one-shot or self-consistent, against 9 from photoemission on oxides and GaN: 7% off on average (our mark is 10%), and 3 are too large in size; the changes between them are 71% off (mark 50%), and 24 of 27 go the right way. This missed our marks. A search with twice the effort, from another seed, found a lower form, by over 0.02 J/m², in 3 of 34 films with an ending or moved ions that keep their phase. The largest gain was 0.09 J/m², or 8% of their mean surface energy. The records give the forms so found, but a film with no such start may have missed as much. With hydrogen on the faces, the levels depend on which of several nearly tied arrangements is lowest. In 33 of our first 94 watered films with several forms, those within 0.1 eV of each other differed by over 0.5 eV in the vacuum's step, and by up to 1.9 eV, or 30% of an ionisation energy. One-shot gaps are wider than self-consistent ones by 10% in TiO2, 32% in CeO2, and within 5% of them in our other compounds that had both."}], "members": [{"member": "1 × (F⁻ added on the polarisation's positive face and O replaced by F on its negative one)", "note": "Its faces have over 11 μC/cm² of uncancelled charge.", "r²SCAN+rVV10": 4.0, "one-shot HSE06": 5.21, "HSE06": 5.14}, {"member": "1 × (OH⁻ added on the polarisation's positive face and H⁺ added on its negative one)", "note": "Its faces have over 11 μC/cm² of uncancelled charge.", "r²SCAN+rVV10": 3.98, "one-shot HSE06": 5.19, "HSE06": 5.12}, {"member": "1 × (O²⁻ added on the polarisation's positive face and O²⁻ taken off on its negative one)", "note": "A film that we count as having left this phase is 0.16 J/m² lower in r²SCAN+rVV10. Any faces with which it leaves its phase are passed over, so its faces needn't be those that it has at other thicknesses.", "r²SCAN+rVV10": 3.9, "one-shot HSE06": 5.09, "HSE06": 5.0}, {"member": "2 × (OH⁻ added on the polarisation's positive face and H⁺ added on its negative one)", "r²SCAN+rVV10": 4.21, "one-shot HSE06": 5.33, "HSE06": 5.15}, {"member": "3 × (F⁻ added on the polarisation's positive face and O replaced by F on its negative one)", "note": "A film that we count as having left this phase is 0.02 J/m² lower in r²SCAN+rVV10. Its faces have over 11 μC/cm² of uncancelled charge. It seems to have split into two opposed polar domains, so no shift is given.", "r²SCAN+rVV10": 4.3, "one-shot HSE06": 5.55, "HSE06": 5.46}, {"member": "3 × (OH⁻ added on the polarisation's positive face and H⁺ added on its negative one)", "note": "Its faces have over 11 μC/cm² of uncancelled charge. It seems to have split into two opposed polar domains, so no shift is given.", "r²SCAN+rVV10": 4.3, "one-shot HSE06": 5.55, "HSE06": 5.45}], "agreement": {"margin": 0.05, "all methods": {"on_each_member's_sign": {"agree": 6, "disagree": 0}, "on_each_pair's_order": {"agree": 11, "disagree": 0, "too_close_to_tell": 4}}, "one-shot HSE06 against r²SCAN+rVV10": {"on_each_member's_sign": {"agree": 6, "disagree": 0}, "on_each_pair's_order": {"agree": 13, "disagree": 0, "too_close_to_tell": 2}, "mean_difference": 1.21, "mean_absolute_difference_as_percent_of_the_mean_size": 29.3, "mean_absolute_difference_in_changes_between_members_as_percent_of_their_mean_size": 26.2}, "HSE06 against r²SCAN+rVV10": {"on_each_member's_sign": {"agree": 6, "disagree": 0}, "on_each_pair's_order": {"agree": 11, "disagree": 0, "too_close_to_tell": 4}, "mean_difference": 1.11, "mean_absolute_difference_as_percent_of_the_mean_size": 26.9, "mean_absolute_difference_in_changes_between_members_as_percent_of_their_mean_size": 39.4}}}, {"quantity": "the crystal's ionisation energy through the film's faces, as their mean, in eV", "methods_and_checks": [{"for": ["1 × (F⁻ added on the polarisation's positive face and O replaced by F on its negative one)", "1 × (O²⁻ added on the polarisation's positive face and O²⁻ taken off on its negative one)", "3 × (F⁻ added on the polarisation's positive face and O replaced by F on its negative one)"], "about": "Single points, in VASP unless another code is named, on r²SCAN+rVV10 structures that the learned potential PET-MAD searched, at 0 K with static nuclei. One-shot HSE06 is HSE06's energy and levels on r²SCAN+rVV10's orbitals, without self-consistency. The crystals' ionisation energies in HSE06, one-shot or self-consistent, against 9 from photoemission on oxides and GaN: 7% off on average (our mark is 10%), and 3 are too large in size; the changes between them are 71% off (mark 50%), and 24 of 27 go the right way. This missed our marks. A search with twice the effort, from another seed, found a lower form, by over 0.02 J/m², in 3 of 34 films with an ending or moved ions that keep their phase. The largest gain was 0.09 J/m², or 8% of their mean surface energy. The records give the forms so found, but a film with no such start may have missed as much. One-shot gaps are wider than self-consistent ones by 10% in TiO2, 32% in CeO2, and within 5% of them in our other compounds that had both."}, {"for": ["1 × (OH⁻ added on the polarisation's positive face and H⁺ added on its negative one)", "2 × (OH⁻ added on the polarisation's positive face and H⁺ added on its negative one)", "3 × (OH⁻ added on the polarisation's positive face and H⁺ added on its negative one)"], "about": "Single points, in VASP unless another code is named, on r²SCAN+rVV10 structures that the learned potential PET-MAD searched, at 0 K with static nuclei. One-shot HSE06 is HSE06's energy and levels on r²SCAN+rVV10's orbitals, without self-consistency. The crystals' ionisation energies in HSE06, one-shot or self-consistent, against 9 from photoemission on oxides and GaN: 7% off on average (our mark is 10%), and 3 are too large in size; the changes between them are 71% off (mark 50%), and 24 of 27 go the right way. This missed our marks. A search with twice the effort, from another seed, found a lower form, by over 0.02 J/m², in 3 of 34 films with an ending or moved ions that keep their phase. The largest gain was 0.09 J/m², or 8% of their mean surface energy. The records give the forms so found, but a film with no such start may have missed as much. With hydrogen on the faces, the levels depend on which of several nearly tied arrangements is lowest. In 33 of our first 94 watered films with several forms, those within 0.1 eV of each other differed by over 0.5 eV in the vacuum's step, and by up to 1.9 eV, or 30% of an ionisation energy. One-shot gaps are wider than self-consistent ones by 10% in TiO2, 32% in CeO2, and within 5% of them in our other compounds that had both."}], "members": [{"member": "1 × (F⁻ added on the polarisation's positive face and O replaced by F on its negative one)", "note": "Its faces have over 11 μC/cm² of uncancelled charge."}, {"member": "1 × (OH⁻ added on the polarisation's positive face and H⁺ added on its negative one)", "note": "Its faces have over 11 μC/cm² of uncancelled charge."}, {"member": "1 × (O²⁻ added on the polarisation's positive face and O²⁻ taken off on its negative one)", "note": "A film that we count as having left this phase is 0.16 J/m² lower in r²SCAN+rVV10. Any faces with which it leaves its phase are passed over, so its faces needn't be those that it has at other thicknesses.", "r²SCAN+rVV10": 7.81, "one-shot HSE06": 8.56, "HSE06": 8.56}, {"member": "2 × (OH⁻ added on the polarisation's positive face and H⁺ added on its negative one)", "r²SCAN+rVV10": 6.31, "one-shot HSE06": 7.06, "HSE06": 7.0}, {"member": "3 × (F⁻ added on the polarisation's positive face and O replaced by F on its negative one)", "note": "A film that we count as having left this phase is 0.02 J/m² lower in r²SCAN+rVV10. Its faces have over 11 μC/cm² of uncancelled charge. It seems to have split into two opposed polar domains, so no shift is given."}, {"member": "3 × (OH⁻ added on the polarisation's positive face and H⁺ added on its negative one)", "note": "Its faces have over 11 μC/cm² of uncancelled charge. It seems to have split into two opposed polar domains, so no shift is given."}], "agreement": {"margin": 0.05, "all methods": {"on_each_member's_sign": {"agree": 2, "disagree": 0}, "on_each_pair's_order": {"agree": 1, "disagree": 0}}, "one-shot HSE06 against r²SCAN+rVV10": {"on_each_member's_sign": {"agree": 2, "disagree": 0}, "on_each_pair's_order": {"agree": 1, "disagree": 0}, "mean_difference": 0.75, "mean_absolute_difference_as_percent_of_the_mean_size": 10.6, "mean_absolute_difference_in_changes_between_members_as_percent_of_their_mean_size": 0.0}, "HSE06 against r²SCAN+rVV10": {"on_each_member's_sign": {"agree": 2, "disagree": 0}, "on_each_pair's_order": {"agree": 1, "disagree": 0}, "mean_difference": 0.72, "mean_absolute_difference_as_percent_of_the_mean_size": 10.2, "mean_absolute_difference_in_changes_between_members_as_percent_of_their_mean_size": 4.0}}}, {"quantity": "the mean surface stress, in N/m", "methods_and_checks": ["Single points, in VASP unless another code is named, on r²SCAN+rVV10 structures that the learned potential PET-MAD searched, at 0 K with static nuclei. One-shot HSE06 is HSE06's energy and levels on r²SCAN+rVV10's orbitals, without self-consistency. It hasn't been checked against measurements. A search with twice the effort, from another seed, found a lower form, by over 0.02 J/m², in 3 of 34 films with an ending or moved ions that keep their phase. The largest gain was 0.09 J/m², or 8% of their mean surface energy. The records give the forms so found, but a film with no such start may have missed as much."], "members": [{"member": "1 × (F⁻ added on the polarisation's positive face and O replaced by F on its negative one)", "note": "Its faces have over 11 μC/cm² of uncancelled charge."}, {"member": "1 × (OH⁻ added on the polarisation's positive face and H⁺ added on its negative one)", "note": "Its faces have over 11 μC/cm² of uncancelled charge."}, {"member": "1 × (O²⁻ added on the polarisation's positive face and O²⁻ taken off on its negative one)", "note": "A film that we count as having left this phase is 0.16 J/m² lower in r²SCAN+rVV10. Any faces with which it leaves its phase are passed over, so its faces needn't be those that it has at other thicknesses.", "r²SCAN+rVV10": 0.81}, {"member": "2 × (OH⁻ added on the polarisation's positive face and H⁺ added on its negative one)", "r²SCAN+rVV10": 1.26}, {"member": "3 × (F⁻ added on the polarisation's positive face and O replaced by F on its negative one)", "note": "A film that we count as having left this phase is 0.02 J/m² lower in r²SCAN+rVV10. Its faces have over 11 μC/cm² of uncancelled charge. It seems to have split into two opposed polar domains, so no shift is given."}, {"member": "3 × (OH⁻ added on the polarisation's positive face and H⁺ added on its negative one)", "note": "Its faces have over 11 μC/cm² of uncancelled charge. It seems to have split into two opposed polar domains, so no shift is given."}]}, {"quantity": "the vacuum's level beside the polarisation's negative face, over that beside its positive one, in eV", "methods_and_checks": [{"for": ["1 × (F⁻ added on the polarisation's positive face and O replaced by F on its negative one)", "1 × (O²⁻ added on the polarisation's positive face and O²⁻ taken off on its negative one)", "3 × (F⁻ added on the polarisation's positive face and O replaced by F on its negative one)"], "about": "Single points, in VASP unless another code is named, on r²SCAN+rVV10 structures that the learned potential PET-MAD searched, at 0 K with static nuclei. One-shot HSE06 is HSE06's energy and levels on r²SCAN+rVV10's orbitals, without self-consistency. It hasn't been checked against measurements. A search with twice the effort, from another seed, found a lower form, by over 0.02 J/m², in 3 of 34 films with an ending or moved ions that keep their phase. The largest gain was 0.09 J/m², or 8% of their mean surface energy. The records give the forms so found, but a film with no such start may have missed as much."}, {"for": ["1 × (OH⁻ added on the polarisation's positive face and H⁺ added on its negative one)", "2 × (OH⁻ added on the polarisation's positive face and H⁺ added on its negative one)", "3 × (OH⁻ added on the polarisation's positive face and H⁺ added on its negative one)"], "about": "Single points, in VASP unless another code is named, on r²SCAN+rVV10 structures that the learned potential PET-MAD searched, at 0 K with static nuclei. One-shot HSE06 is HSE06's energy and levels on r²SCAN+rVV10's orbitals, without self-consistency. It hasn't been checked against measurements. A search with twice the effort, from another seed, found a lower form, by over 0.02 J/m², in 3 of 34 films with an ending or moved ions that keep their phase. The largest gain was 0.09 J/m², or 8% of their mean surface energy. The records give the forms so found, but a film with no such start may have missed as much. With hydrogen on the faces, the levels depend on which of several nearly tied arrangements is lowest. In 33 of our first 94 watered films with several forms, those within 0.1 eV of each other differed by over 0.5 eV in the vacuum's step, and by up to 1.9 eV, or 30% of an ionisation energy."}], "members": [{"member": "1 × (F⁻ added on the polarisation's positive face and O replaced by F on its negative one)", "note": "Its faces have over 11 μC/cm² of uncancelled charge.", "r²SCAN+rVV10": -0.39, "r²SCAN": -0.39, "PBEsol": -0.36, "LDA": -0.35}, {"member": "1 × (OH⁻ added on the polarisation's positive face and H⁺ added on its negative one)", "note": "Its faces have over 11 μC/cm² of uncancelled charge.", "r²SCAN+rVV10": -1.03, "r²SCAN": -1.03, "PBEsol": -0.99, "LDA": -1.0}, {"member": "1 × (O²⁻ added on the polarisation's positive face and O²⁻ taken off on its negative one)", "note": "A film that we count as having left this phase is 0.16 J/m² lower in r²SCAN+rVV10. Any faces with which it leaves its phase are passed over, so its faces needn't be those that it has at other thicknesses.", "r²SCAN+rVV10": 0.64, "r²SCAN": 0.64, "PBEsol": 0.59, "LDA": 0.6}, {"member": "2 × (OH⁻ added on the polarisation's positive face and H⁺ added on its negative one)", "r²SCAN+rVV10": -0.95, "r²SCAN": -0.95, "PBEsol": -0.92, "LDA": -0.94}, {"member": "3 × (F⁻ added on the polarisation's positive face and O replaced by F on its negative one)", "note": "A film that we count as having left this phase is 0.02 J/m² lower in r²SCAN+rVV10. Its faces have over 11 μC/cm² of uncancelled charge. It seems to have split into two opposed polar domains, so no shift is given.", "r²SCAN+rVV10": 0.15, "r²SCAN": 0.15, "PBEsol": 0.16, "LDA": 0.17}, {"member": "3 × (OH⁻ added on the polarisation's positive face and H⁺ added on its negative one)", "note": "Its faces have over 11 μC/cm² of uncancelled charge. It seems to have split into two opposed polar domains, so no shift is given.", "r²SCAN+rVV10": -0.65, "r²SCAN": -0.65, "PBEsol": -0.62, "LDA": -0.63}], "agreement": {"margin": 0.05, "all methods": {"on_each_member's_sign": {"agree": 6, "disagree": 0}, "on_each_pair's_order": {"agree": 15, "disagree": 0}}, "r²SCAN against r²SCAN+rVV10": {"on_each_member's_sign": {"agree": 6, "disagree": 0}, "on_each_pair's_order": {"agree": 15, "disagree": 0}, "mean_difference": 0.0, "mean_absolute_difference_as_percent_of_the_mean_size": 0.0, "mean_absolute_difference_in_changes_between_members_as_percent_of_their_mean_size": 0.0}, "PBEsol against r²SCAN+rVV10": {"on_each_member's_sign": {"agree": 6, "disagree": 0}, "on_each_pair's_order": {"agree": 15, "disagree": 0}, "mean_difference": 0.015, "mean_absolute_difference_as_percent_of_the_mean_size": 5.0, "mean_absolute_difference_in_changes_between_members_as_percent_of_their_mean_size": 4.3}, "LDA against r²SCAN+rVV10": {"on_each_member's_sign": {"agree": 6, "disagree": 0}, "on_each_pair's_order": {"agree": 15, "disagree": 0}, "mean_difference": 0.0133, "mean_absolute_difference_as_percent_of_the_mean_size": 4.2, "mean_absolute_difference_in_changes_between_members_as_percent_of_their_mean_size": 3.9}}}, {"quantity": "the polar shift in the film's middle, as a percentage of the crystal's", "methods_and_checks": [{"for": ["1 × (F⁻ added on the polarisation's positive face and O replaced by F on its negative one)", "1 × (O²⁻ added on the polarisation's positive face and O²⁻ taken off on its negative one)", "3 × (F⁻ added on the polarisation's positive face and O replaced by F on its negative one)"], "about": "Single points, in VASP unless another code is named, on r²SCAN+rVV10 structures that the learned potential PET-MAD searched, at 0 K with static nuclei. One-shot HSE06 is HSE06's energy and levels on r²SCAN+rVV10's orbitals, without self-consistency. It hasn't been checked against measurements. A search with twice the effort, from another seed, found a lower form, by over 0.02 J/m², in 3 of 34 films with an ending or moved ions that keep their phase. The largest gain was 0.09 J/m², or 8% of their mean surface energy. The records give the forms so found, but a film with no such start may have missed as much."}, {"for": ["1 × (OH⁻ added on the polarisation's positive face and H⁺ added on its negative one)", "2 × (OH⁻ added on the polarisation's positive face and H⁺ added on its negative one)", "3 × (OH⁻ added on the polarisation's positive face and H⁺ added on its negative one)"], "about": "Single points, in VASP unless another code is named, on r²SCAN+rVV10 structures that the learned potential PET-MAD searched, at 0 K with static nuclei. One-shot HSE06 is HSE06's energy and levels on r²SCAN+rVV10's orbitals, without self-consistency. It hasn't been checked against measurements. A search with twice the effort, from another seed, found a lower form, by over 0.02 J/m², in 3 of 34 films with an ending or moved ions that keep their phase. The largest gain was 0.09 J/m², or 8% of their mean surface energy. The records give the forms so found, but a film with no such start may have missed as much. With hydrogen on the faces, the levels depend on which of several nearly tied arrangements is lowest. In 33 of our first 94 watered films with several forms, those within 0.1 eV of each other differed by over 0.5 eV in the vacuum's step, and by up to 1.9 eV, or 30% of an ionisation energy."}], "members": [{"member": "1 × (F⁻ added on the polarisation's positive face and O replaced by F on its negative one)", "note": "Its faces have over 11 μC/cm² of uncancelled charge.", "r²SCAN+rVV10": 62.0}, {"member": "1 × (OH⁻ added on the polarisation's positive face and H⁺ added on its negative one)", "note": "Its faces have over 11 μC/cm² of uncancelled charge.", "r²SCAN+rVV10": 62.0}, {"member": "1 × (O²⁻ added on the polarisation's positive face and O²⁻ taken off on its negative one)", "note": "A film that we count as having left this phase is 0.16 J/m² lower in r²SCAN+rVV10. Any faces with which it leaves its phase are passed over, so its faces needn't be those that it has at other thicknesses.", "r²SCAN+rVV10": 111.0}, {"member": "2 × (OH⁻ added on the polarisation's positive face and H⁺ added on its negative one)", "r²SCAN+rVV10": 109.0}, {"member": "3 × (F⁻ added on the polarisation's positive face and O replaced by F on its negative one)", "note": "A film that we count as having left this phase is 0.02 J/m² lower in r²SCAN+rVV10. Its faces have over 11 μC/cm² of uncancelled charge. It seems to have split into two opposed polar domains, so no shift is given."}, {"member": "3 × (OH⁻ added on the polarisation's positive face and H⁺ added on its negative one)", "note": "Its faces have over 11 μC/cm² of uncancelled charge. It seems to have split into two opposed polar domains, so no shift is given."}]}, {"quantity": "the film's energy over the compound's usual crystal, against free H2O at 0 K, in meV per cation", "methods_and_checks": ["Single points, in VASP unless another code is named, on r²SCAN+rVV10 structures that the learned potential PET-MAD searched, at 0 K with static nuclei. One-shot HSE06 is HSE06's energy and levels on r²SCAN+rVV10's orbitals, without self-consistency. It hasn't been checked against measurements. A search with twice the effort, from another seed, found a lower form, by over 0.02 J/m², in 3 of 34 films with an ending or moved ions that keep their phase. The largest gain was 0.09 J/m², or 8% of their mean surface energy. The records give the forms so found, but a film with no such start may have missed as much."], "members": [{"member": "1 × (OH⁻ added on the polarisation's positive face and H⁺ added on its negative one)", "note": "Its faces have over 11 μC/cm² of uncancelled charge.", "r²SCAN+rVV10": 523.8, "r²SCAN": 472.5, "PBEsol": 447.4, "LDA": 491.9, "one-shot HSE06": 450.9, "HSE06": 449.8}, {"member": "2 × (OH⁻ added on the polarisation's positive face and H⁺ added on its negative one)", "r²SCAN+rVV10": 420.3, "r²SCAN": 382.2, "PBEsol": 364.8, "LDA": 387.6, "one-shot HSE06": 375.6, "HSE06": 375.0}, {"member": "3 × (OH⁻ added on the polarisation's positive face and H⁺ added on its negative one)", "note": "Its faces have over 11 μC/cm² of uncancelled charge. It seems to have split into two opposed polar domains, so no shift is given.", "r²SCAN+rVV10": 312.2, "r²SCAN": 277.9, "PBEsol": 261.6, "LDA": 267.2, "one-shot HSE06": 277.6, "HSE06": 277.0}], "agreement": {"margin": 3.0, "all methods": {"on_each_member's_sign": {"agree": 3, "disagree": 0}, "on_each_pair's_order": {"agree": 3, "disagree": 0}}, "r²SCAN against r²SCAN+rVV10": {"on_each_member's_sign": {"agree": 3, "disagree": 0}, "on_each_pair's_order": {"agree": 3, "disagree": 0}, "mean_difference": -41.2, "mean_absolute_difference_as_percent_of_the_mean_size": 9.8, "mean_absolute_difference_in_changes_between_members_as_percent_of_their_mean_size": 8.0}, "PBEsol against r²SCAN+rVV10": {"on_each_member's_sign": {"agree": 3, "disagree": 0}, "on_each_pair's_order": {"agree": 3, "disagree": 0}, "mean_difference": -60.8, "mean_absolute_difference_as_percent_of_the_mean_size": 14.5, "mean_absolute_difference_in_changes_between_members_as_percent_of_their_mean_size": 12.2}, "LDA against r²SCAN+rVV10": {"on_each_member's_sign": {"agree": 3, "disagree": 0}, "on_each_pair's_order": {"agree": 3, "disagree": 0}, "mean_difference": -36.5, "mean_absolute_difference_as_percent_of_the_mean_size": 8.7, "mean_absolute_difference_in_changes_between_members_as_percent_of_their_mean_size": 6.2}, "one-shot HSE06 against r²SCAN+rVV10": {"on_each_member's_sign": {"agree": 3, "disagree": 0}, "on_each_pair's_order": {"agree": 3, "disagree": 0}, "mean_difference": -50.7, "mean_absolute_difference_as_percent_of_the_mean_size": 12.1, "mean_absolute_difference_in_changes_between_members_as_percent_of_their_mean_size": 18.1}, "HSE06 against r²SCAN+rVV10": {"on_each_member's_sign": {"agree": 3, "disagree": 0}, "on_each_pair's_order": {"agree": 3, "disagree": 0}, "mean_difference": -51.5, "mean_absolute_difference_as_percent_of_the_mean_size": 12.3, "mean_absolute_difference_in_changes_between_members_as_percent_of_their_mean_size": 18.3}}}]}